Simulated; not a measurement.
{"formula": "ZrN", "space_group": "Fm-3m", "property": "relaxed structure and ground state", "method": {"name": "RPBE", "program": "dft", "in_general": "The crystal is relaxed with density functional theory in a plane-wave PAW code, using RPBE, a GGA functional, with spin. DFT starts from a learned potential's guess (PET-MAD or PET-OMat) where that lies near the starting structure, and from the starting structure too where the guess goes far. A few collinear magnetic orders are tried wherever a moment survives, and the relaxation keeps the starting symmetry unless such an order lowers it. All this is at 0 K, for perfectly ordered crystals, without zero-point energy, spin–orbit coupling, a Hubbard U or long-range dispersion forces."}, "values": {"volume_Å3_per_atom": 12.31, "density_g_per_cm3": 7.09, "formation_energy_eV_per_atom": -1.546, "band_gap_eV": 0.0, "magnetic_order": "none"}, "structure": {"cell": {"a": 4.619}, "sites": [["Zr", "4a", 0, 0, 0], ["N", "4b", 0.5, 0.5, 0.5]], "relaxed_in": "RPBE", "starting_structure": "a measured one from the Crystallography Open Database", "before_relaxation": {"space_group": "Fm-3m", "cell": {"a": 4.578}, "sites": [["Zr", "4a", 0, 0, 0], ["N", "4b", 0.5, 0.5, 0.5]]}}, "measured": ["Measured at an unlisted temperature: a = 4.578 Å (Monatshefte für Chemie 106, 1137, 1975; COD 1538058). The relaxed volume is 2.7% larger."], "notes_on_the_results": {"notes": ["Relaxed ZrN: space group Fm-3m, 2 atoms in the primitive cell, 12.31 Å³ per atom, 7.09 g/cm³", "Neighbours: Zr has 6 N at 2.31 Å and 12 Zr at 3.27 Å [ZrN₆ octahedron]. N has 6 Zr at 2.31 Å.", "Formation energy: −1.546 eV per atom, from hcp Zr (space group P6_3/mmc) and N₂ molecules.", "Magnetism: no moments. No lower state came from starting with parallel spins.", "Band gap (RPBE): none, so it is a metal. The density of states at the Fermi level, averaged over about 0.1 eV, is 0.35 per eV per atom."]}, "run_times": {"this_calculation": ["RPBE single point, 4 runs (2 atoms): from 1 s (7×7×7 k-mesh, spin-polarised) to 2 s (13×13×13 k-mesh, spin-polarised, light settings) on 4 vCPUs (AMD EPYC), summing to 5 s.", "RPBE relaxation, 2 runs (2 atoms): 3 s (15×15×15 k-mesh, 5 steps) and 3 s (20×20×20 k-mesh, 3 steps) on 4 vCPUs (AMD EPYC).", "RPBE single point with band energies (2 atoms, 12×12×12 k-mesh, bands at 256 k-points): 2 s on 4 vCPUs (Intel Xeon).", "Together these used 52 vCPU-seconds."]}}